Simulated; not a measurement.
{"formula": "NiGaTe2", "space_group": "I-42d", "property": "relaxed structure and formation energy", "method": {"name": "r²SCAN+rVV10", "program": "dft"}, "notes": ["A learned potential took the relaxation's first steps, and DFT finished it. No distortion of lower symmetry was looked for, except any that an order of spins or orbitals brings, so the crystal may be unstable against one.", "The values with spin–orbit coupling rest on a further run, with no atom moved and the spins started along c. All the others leave it out.", "The hull is built from a list of measured and predicted phases of these elements, in the same method. Most of those were relaxed by a learned potential and then loosely by DFT, which in a few left the potential's cell as it was.", "In our tests the cohesive energies of 22 transition metals missed by 0.4 eV per atom on average, and a compound carries its elements' errors in proportion.", "The states at the Fermi level are averaged over about 0.1 eV.", "The formation energy is relative to ferromagnetic fcc Ni, α-Ga and trigonal Te.", "Our list of phases has no other structure of this formula, so none was compared."], "caution": "Some of these results are doubtful; see the notes after them.", "values": {"formation_energy_eV_per_atom": -0.221, "energy_above_hull_meV_per_atom": 114, "cohesive_energy_eV_per_atom": 3.46, "band_gap_eV": 0.0, "states_at_fermi_level_per_eV_per_atom": 0.55, "unenhanced_sommerfeld_coefficient_mJ_per_K2_per_mol_of_atoms": 1.29, "density_g_per_cm3": 6.2, "volume_Å3_per_atom": 25.7, "magnetic_order": "ferromagnetic", "kind_of_order_is_decided_in_this_method": true, "net_moment_μB_per_formula_unit": 0.49, "formation_energy_with_spin_orbit_eV_per_atom": -0.212, "band_gap_with_spin_orbit_eV": 0.0, "states_at_fermi_level_with_spin_orbit_per_eV_per_atom": 0.57, "dimensions_of_bonding": 3, "is_polar": false, "nearest_neighbours_Å": {"Ni–Te": 2.46, "Ga–Te": 2.66}, "neighbours": {"Ni": "4 Te at 2.46 Å [NiTe₄ tetrahedron]", "Ga": "4 Te at 2.66 Å [GaTe₄ tetrahedron]", "Te": "2 Ni at 2.46 Å and 2 Ga at 2.66 Å"}, "lowest_mixture_of_other_formulas": [{"formula": "Ga7Te10", "space_group": "R32", "share_of_atoms": 0.447, "formation_energy_eV_per_atom": -0.388, "structure_is_from": "the Materials Project"}, {"formula": "Ni3GaTe2", "space_group": "P6_3/mmc", "share_of_atoms": 0.395, "formation_energy_eV_per_atom": -0.31, "structure_is_from": "OQMD"}, {"formula": "NiTe2", "space_group": "P-3m1", "share_of_atoms": 0.158, "formation_energy_eV_per_atom": -0.245, "structure_is_from": "the Materials Project"}], "energy_above_that_mixture_meV_per_atom": 114}, "structure": {"cell": {"a": 5.918, "c": 11.74}, "sites": [["Ni", "4a", 0, 0, 0], ["Ga", "4b", 0, 0, 0.5], ["Te", "8d", 0.2214, 0.25, 0.125]], "relaxed_in": "r²SCAN+rVV10", "before_relaxation": {"source": "a calculated one from the Alexandria database", "space_group": "I-42d", "cell": {"a": 5.996, "c": 11.979}, "sites": [["Ni", "4a", 0, 0, 0], ["Ga", "4b", 0, 0, 0.5], ["Te", "8d", 0.2171, 0.25, 0.125]]}}, "notes_on_the_results": {"notes": ["Through its 4 Te, Ni shares corners with 4 Ni (Ni–Te–Ni 116°) and 8 Ga. Through its 4 Te, Ga shares corners with 8 Ni and 4 Ga (Ga–Te–Ga 103°).", "DFT often gives a metal weak moments that the real one lacks, so this one's may not be real.", "The Ni ions lie on a symmetry axis and, by a rough count from the net moment, may have their d level partly filled, and no run started from a Jahn–Teller distortion that alternates from ion to ion. So r²SCAN+rVV10 could have missed a gap that needs such a distortion, or an order of the orbitals or charges."], "on_the_method": {"known_error": "On compounds with a large volume per atom in our tests, it missed measured formation enthalpies by 0.06 eV per atom and volumes by 1.7% on average. Its competing phases and elements may have used any of our builds. Put on one zero, their energies agreed within 0.13 meV per atom in nine of ten, but about one magnetic run in fifty ended in another state."}}, "run_times": {"relaxation_and_ground_state": ["The learned potential PET-OMat, first guess at the structure, which DFT may not use (8 atoms): 13 s on 4 vCPUs (AMD EPYC).", "r²SCAN+rVV10 single point, 9 runs (8 atoms): from 16 s (147 k-points, light settings) to 62 s (216 k-points, spin-polarised, light settings) on 4 vCPUs (Intel Xeon), summing to 4.9 min.", "r²SCAN+rVV10 single point, 8 runs (spin-polarised): from 17 s (8 atoms, 432 k-points) to 34 s (32 atoms, 54 k-points, light settings) on 16 vCPUs, summing to 3.4 min.", "r²SCAN+rVV10 relaxation, 4 runs: from 16 s (8 atoms, 200 k-points, 5 steps) to 53 s (16 atoms, 5×5×5 k-mesh, spin-polarised, 7 steps) on 16 vCPUs, summing to 2.0 min.", "r²SCAN+rVV10 single point with band energies (8 atoms, 432 k-points, bands at 105 k-points, spin-polarised): 38 s on 16 vCPUs (Intel Xeon).", "r²SCAN+rVV10 single point with density of states (8 atoms, 5×5×5 k-mesh, 10×10×10 k-mesh for the density of states, spin-polarised): 24 s on 16 vCPUs (Intel Xeon).", "r²SCAN+rVV10+SOC single point with density of states (8 atoms, 5×5×5 k-mesh, 10×10×10 k-mesh for the density of states): 40 s on 16 vCPUs (Intel Xeon).", "Together these used 2.2 vCPU-hours."]}}